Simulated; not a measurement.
{"formula": "Y4Pd3Ag", "space_group": "Pmm2", "property": "electric field gradients and quadrupole couplings", "method": {"name": "r²SCAN", "program": "our DFT code", "known_error": "In our tests on 74 crystals, 83 quadrupole couplings of various elements lay typically 10% from the measured ones, and within 25% four times in five, though small ones can be far off."}, "notes": ["The gradients are for atoms at rest. Vzz is the tensor's principal value of largest size. A coupling is the size of eQVzz/h, for the isotope's tabulated quadrupole moment Q (Stone, IAEA, INDC(NDS)-0833, 2021). A site's number counts its element's sites in the structure's order."], "caution": "Some of these results are doubtful; see the notes after them.", "structure": {"cell": {"a": 3.736, "b": 4.637, "c": 10.562}, "sites": [["Y", "1a", 0, 0, 0], ["Y", "1b", 0, 0.5, 0.285], ["Y", "1c", 0.5, 0, 0.5035], ["Y", "1d", 0.5, 0.5, 0.7696], ["Pd", "1a", 0, 0, 0.725], ["Pd", "1b", 0, 0.5, 0.5546], ["Pd", "1c", 0.5, 0, 0.2231], ["Ag", "1d", 0.5, 0.5, 0.0584]], "relaxed_in": "r²SCAN", "starting_structure": "a calculated one from the Alexandria database"}, "values": {"sites": {"Y1": {"Vzz_1e21_V_per_m2": 0.79, "asymmetry": 0.06}, "Y2": {"Vzz_1e21_V_per_m2": -2.04, "asymmetry": 0.41}, "Y3": {"Vzz_1e21_V_per_m2": -1.19, "asymmetry": 0.84}, "Y4": {"Vzz_1e21_V_per_m2": 1.8, "asymmetry": 0.52}, "Pd1": {"Vzz_1e21_V_per_m2": -6.77, "asymmetry": 0.02, "Vzz_axis": "along b", "isotope": "105Pd", "quadrupole_coupling_size_MHz": 108, "highest_NQR_line_MHz": 32.4}, "Pd2": {"Vzz_1e21_V_per_m2": -7.59, "asymmetry": 0.26, "Vzz_axis": "along b", "isotope": "105Pd", "quadrupole_coupling_size_MHz": 121, "highest_NQR_line_MHz": 35.9}, "Pd3": {"Vzz_1e21_V_per_m2": -6.84, "asymmetry": 0.09, "Vzz_axis": "along b", "isotope": "105Pd", "quadrupole_coupling_size_MHz": 109, "highest_NQR_line_MHz": 32.7}, "Ag": {"Vzz_1e21_V_per_m2": -7.7, "asymmetry": 0.58}}}, "ground_state": {"method": "r²SCAN", "program": "our DFT code", "energy_above_hull_meV_per_atom": 6, "magnetic_order": "none"}, "notes_on_the_results": {"notes": ["By Löwdin's projections, Pd1's d orbitals hold 9.33 electrons, and dxy + dx²−y² − (dxz + dyz)/2 − dz² is +0.01, with z along the axis of Vzz; Pd2's d orbitals hold 9.33 electrons, and dxy + dx²−y² − (dxz + dyz)/2 − dz² is +0.01, with z along the axis of Vzz; Pd3's d orbitals hold 9.35 electrons, and dxy + dx²−y² − (dxz + dyz)/2 − dz² is +0.01, with z along the axis of Vzz. These counts move charge from anions to cations, so they compare only between sites with like neighbours, and to about 0.03 electron. A positive imbalance makes Vzz more positive, but uneven p orbitals, which aren't counted, often outweigh it.", "The gradient at Pd1, Pd2 and Pd3 is what is left of large parts that cancel. In our repeats of gradients over 0.3 × 10²¹ V/m² that passed our other checks, our DFT code's and VASP's sizes differed by over a quarter at 3 of 36 sites of Pd and 12 of 55 of Pt.", "At Y1, Y2, Y3, Y4 and Ag, a coarser mesh of k-points may change the gradient by up to a quarter, or by 0.04 × 10²¹ V/m² where it is small.", "Where the asymmetry is near 1, Vzz's sign and axis say little."]}, "run_times": {"this_property": ["Our DFT code, r²SCAN single point with electric field gradients, 2 runs (8 atoms): 16 s (1,080 k-points) and 35 s (2,210 k-points) on 16 vCPUs (AMD EPYC).", "Our DFT code, r²SCAN single point (8 atoms, 480 k-points): 48 s on 4 vCPUs (AMD EPYC).", "Together these used 17 vCPU-minutes."]}}